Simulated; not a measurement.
{"formula": "LiLaNiSn", "space_group": "F-43m", "property": "spin–orbit splittings at the band edges", "method": {"name": "r²SCAN with spin–orbit coupling", "program": "dft", "known_error": "In our tests on 11 semiconductors with no atom heavier than tellurium, r²SCAN's split-off energies were typically 5% under the measured ones (in Carrier and Wei, arXiv:cond-mat/0403409), while its gaps are usually too narrow, and its spin splittings have had only one test against measurement (Sakano et al., arXiv:1205.3005)."}, "notes": ["The bands, and so the gap, were made self-consistent with spin–orbit coupling, with no atom moved.", "Coordinates of k are in the reciprocal axes of the conventional cell.", "The remaining notes are on the crystal's structure and ground state.", "In an intermetallic compound, boride, carbide or silicide of a transition metal, the gap in r²SCAN can be too wide as well as too narrow."], "values": {"r²SCAN_gap_without_the_coupling_eV": 0.53, "r²SCAN_gap_with_the_coupling_eV": 0.52, "valence_top_at": "near k = (0.23, 0.23, 0)", "conduction_bottom_at": "near k = (0.58, 0, 0)", "valence_spin_splitting_meV": 20, "conduction_spin_splitting_meV": 0}, "structure": {"cell": {"a": 6.779}, "sites": [["Li", "4a", 0, 0, 0], ["La", "4c", 0.25, 0.25, 0.25], ["Ni", "4b", 0.5, 0.5, 0.5], ["Sn", "4d", 0.75, 0.75, 0.75]], "relaxed_in": "r²SCAN", "starting_structure": "a calculated one from the Open Quantum Materials Database"}, "ground_state": {"method": "r²SCAN", "program": "dft", "energy_above_hull_meV_per_atom": 74, "magnetic_order": "none"}, "notes_on_the_results": {"notes": ["Without the coupling, neither edge is a threefold level that lies clear of the other bands, so no split-off energy is given.", "Spins at the valence edge: the band's two branches lie 20 meV apart. The edge is a valley away from the k-points at which time reversal makes them meet, so it has no linear coefficient.", "Spins at the conduction edge: the band's two branches lie within 1 meV of each other. The edge is a valley away from the k-points at which time reversal makes them meet, so it has no linear coefficient. Of such points the band comes nearest to the edge at X, 56 meV higher, near which its branches part by 2αk, with α of 0.06 eV Å across [1 0 0] and next to nothing along it."]}, "run_times": {"this_property": ["r²SCAN+SOC single point with band energies (4 atoms, 6×6×6 k-mesh, with a search for the band edges over many further k-points): 27 s on 4 vCPUs (Intel Xeon)."]}}